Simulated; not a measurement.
{"formula": "Y4GaSbS9", "space_group": "Aea2", "property": "Mössbauer parameters", "of": {"nucleus": "121Sb"}, "method": {"name": "r²SCAN", "program": "dft", "known_error": "In our tests its isomer shifts missed 16 measured ones by 0.5 mm/s on average, and its quadrupole couplings missed 83 measured ones of various elements, three of them Sb's, by 10% in the median."}, "notes": ["The parameters are for atoms at rest. Velocities are for the γ ray of 37.13 keV. The coupling is eQVzz, for the ground level's tabulated quadrupole moment Q of −543 mb (Stone, IAEA, INDC(NDS)-0833, 2021).", "The isomer shift is against InSb, from the density at the nucleus by a straight line that is fitted to the measured shifts of 16 sites. In our tests that line put InSb itself at +0.47 mm/s, and not at zero. How well it ranks similar crystals hasn't been tested.", "Spin–orbit coupling is left out, which can move the gradients at and beside Sb. In our tests it moved some heavy elements' by next to nothing, and Bi's in Bi₂Se₃ by over half.", "The remaining notes are on the crystal's structure and ground state.", "The gap in r²SCAN is typically 20 to 30% too narrow, by our tests."], "values": {"sites": {"Sb": {"isomer_shift_mm_per_s": -4.58, "quadrupole_coupling_mm_per_s": 11.25, "Vzz_1e21_V_per_m2": -25.7, "asymmetry": 0.65, "Vzz_axis": "at 41° to its shortest bond (to S)"}}}, "structure": {"cell": {"a": 13.515, "b": 13.885, "c": 14.133}, "sites": [["Y", "8b", 0.0992, 0.1713, 0], ["Y", "8b", 0.104, 0.1096, 0.453], ["Y", "8b", 0.1868, 0.1658, 0.7187], ["Y", "8b", 0.1891, 0.3902, 0.4917], ["Ga", "8b", 0.0901, 0.3946, 0.227], ["Sb", "8b", 0.1143, 0.4209, 0.7633], ["S", "4a", 0, 0, 0.0079], ["S", "4a", 0, 0, 0.6344], ["S", "8b", 0.0141, 0.1926, 0.8192], ["S", "8b", 0.0699, 0.2543, 0.5744], ["S", "8b", 0.0817, 0.0943, 0.2567], ["S", "8b", 0.0994, 0.4099, 0.936], ["S", "8b", 0.1881, 0.3005, 0.1321], ["S", "8b", 0.1969, 0.4862, 0.3154], ["S", "8b", 0.2446, 0.232, 0.3872], ["S", "8b", 0.2464, 0.0579, 0.0709]], "relaxed_in": "r²SCAN", "starting_structure": "a measured one from the Crystallography Open Database"}, "ground_state": {"method": "r²SCAN", "program": "dft", "energy_above_hull_meV_per_atom": 0, "magnetic_order": "none"}, "notes_on_the_results": {"notes": ["By Löwdin's projections, Sb's valence shell holds 1.78 s and 2.42 p electrons, of which the p orbital along the axis of Vzz holds 0.97 electrons, and the two across it 0.73 each on average. These counts move charge from anions to cations, so they compare only between sites with like neighbours, and to about 0.03 electron. In our tests such counts followed large changes of a gradient, but not always those of about 10%. In a few test crystals an s electron was worth about −19 mm/s of shift, and a p electron +1."]}, "run_times": {"this_property": ["r²SCAN single point with electric field gradients (60 atoms, 32 k-points): 61 s on 16 vCPUs (AMD EPYC).", "r²SCAN single point (60 atoms, 32 k-points): 76 s on 16 vCPUs (AMD EPYC).", "Together these used 37 vCPU-minutes."]}}